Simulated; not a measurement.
{"material": "HfO2 with Zr on 50% of the cation sites, with the dopants filling adjacent cation planes in turn, normal to the polar phase's a axis, stress-free", "wanted": "its permittivity, stiffness and piezoelectric constants", "series": ["HfO2 with n Zr on cation sites, in a cell of 32 formula units, with the dopants filling adjacent cation planes in turn, normal to the polar phase's a axis, stress-free: the number n changes", "HfO2 with 16 Zr on cation sites, in a cell of 32 formula units, stress-free: the dopants' arrangement changes"], "method": "Plane-wave PAW DFT in our DFT code, at 0 K, in a neutral periodic cell of 32 formula units, Hf16Zr16O64, with a smooth cutoff centred at 570 eV (510 in HSE06). Structures were searched with the learned potential PET-MAD, and relaxed on the forces of r²SCAN+rVV10. The search for the tetragonal phase leans against forms in which Hf and Zr lose their eighth bond, so such a form can lie lower. The cell's edges are relaxed and its angles held, but for the monoclinic one. Values in r²SCAN, PBEsol, LDA and HSE06 are each relaxed again in that functional, on its own lattice. Gaps are between the last filled and the first empty level on four k-points that include Γ, after a search for lower electronic states. Optical permittivities and Born charges are by perturbation theory, on k-points that our DFT code refines. The ions' harmonic response, the stiffness and the Berry phases are by finite differences on the k-point (¼, ¼, ¼), and in HSE06 on those four points.", "definitions": "Permittivities are relative and at fixed strain, stiffnesses are at fixed field, and piezoelectric constants are the proper ones. All are those of one domain, with no part from moving walls, hopping defects or a change of phase. Axes 1, 2 and 3 are x, y and z, which lie along or near each cell's a, b and c. In the polar phase a is the long axis, and c points along the polarisation as counted from the fluorite structure. The tetragonal phase has a cell like the fluorite's, and its fourfold axis is that of its largest shift, which is usually a. d33f is along c, with the plane across it clamped. A mean is a third of the trace. The effective polar frequency is that at which one vibration with all the Born charges' strength would give the ions' part of the permittivity. The shifts are means along axis 3, for a field or a strain along it, and linearity is tested only there. Coordinations are Hoppe's effective ones.", "known_errors": ["Mean errors of r²SCAN+rVV10 against measurements at room temperature, with marks that were set beforehand: monoclinic and polar fluorites' static permittivity, 17% on 4 values (mark 25%); bulk yttria-stabilised zirconia's static permittivity, 21% on 4 values (mark 20%) and 44% on 1 change with doping, which misses; doped tetragonal and cubic films' static permittivity, 41% on 6 values (mark 25%), which misses; yttria-stabilised zirconia's optical permittivity, 9% on 1 value (mark 10%).", "For HfO2 and its alloys alone, the sizes were off by these amounts: static permittivity −31 to +145% (8 values).", "For ZrO2 and its alloys alone, the sizes were off by these amounts: static permittivity −11 to +27% (6 values); optical permittivity +9% (1 value).", "Laboratories differ by up to about half on these permittivities. Stiffnesses, piezoelectric constants, strained films and uncompensated vacancies weren't checked against measurements.", "Against denser k-meshes, in one or two doped cells, the semilocal permittivities, stiffnesses and e33 moved by 0.2% at most, and the shears' e by under 2%, but the one k-point splits tetragonal HfO2's two equal principal values by up to 6%.", "In 16 polar cells VASP, along our DFT code's patterns of shifts, differed on average by 2.9% in the ions' part of ε33, 3.7% in e33 and 0.6% in C33.", "In 3 doped hafnias, the standard deviation between two or three quasi-random arrangements was 0 to 2% in the monoclinic phase's mean static permittivity, 1 to 5% in the polar one's, 18 to 39% in the tetragonal one's and 7 to 43% in e33.", "In 5 doped zirconias, the standard deviation between two or three quasi-random arrangements was 0 to 1% in the monoclinic phase's mean static permittivity, 1 to 10% in the polar one's, 2 to 7% in the tetragonal one's and 3 to 32% in e33."], "doubts": ["Some of these results are doubtful; see the notes after them."], "phases": {"polar orthorhombic (Pca2₁)": {"mean_static_permittivity": {"r²SCAN+rVV10": 22.9, "r²SCAN": 23.6, "PBEsol": 24.2, "LDA": 22.7, "HSE06": 22.7}, "static_permittivity_11_22_33": {"r²SCAN+rVV10": [20.0, 24.8, 23.8], "r²SCAN": [20.5, 25.8, 24.6], "PBEsol": [21.2, 26.8, 24.7], "LDA": [20.1, 25.1, 23.1], "HSE06": [19.6, 24.6, 23.8]}, "mean_optical_permittivity": {"r²SCAN+rVV10": 4.9, "r²SCAN": 4.88, "PBEsol": 5.33, "LDA": 5.33, "HSE06": 4.56}, "e33_C_per_m2": {"r²SCAN+rVV10": -1.53, "r²SCAN": -1.39, "PBEsol": -1.45, "LDA": -1.63, "HSE06": -1.36}, "e31_C_per_m2": {"r²SCAN+rVV10": -1.6, "r²SCAN": -1.87, "PBEsol": -1.54, "LDA": -1.24, "HSE06": -1.92}, "e32_C_per_m2": {"r²SCAN+rVV10": -1.67, "r²SCAN": -1.68, "PBEsol": -1.6, "LDA": -1.54, "HSE06": -1.6}, "e15_C_per_m2": {"r²SCAN+rVV10": -0.24, "r²SCAN": -0.3, "PBEsol": -0.24, "LDA": -0.18, "HSE06": -0.31}, "e24_C_per_m2": {"r²SCAN+rVV10": 0.68, "r²SCAN": 0.68, "PBEsol": 0.73, "LDA": 0.74, "HSE06": 0.59}, "d33_pm_per_V": {"r²SCAN+rVV10": -2.4, "r²SCAN": -1.8, "PBEsol": -2.3, "LDA": -3.0, "HSE06": -1.7}, "d31_pm_per_V": {"r²SCAN+rVV10": -2.4, "r²SCAN": -3.6, "PBEsol": -2.4, "LDA": -1.0, "HSE06": -4.0}, "d32_pm_per_V": {"r²SCAN+rVV10": -2.5, "r²SCAN": -2.3, "PBEsol": -2.4, "LDA": -2.3, "HSE06": -2.0}, "d15_pm_per_V": {"r²SCAN+rVV10": -2.5, "r²SCAN": -3.3, "PBEsol": -2.7, "LDA": -1.8, "HSE06": -3.5}, "d24_pm_per_V": {"r²SCAN+rVV10": 7.2, "r²SCAN": 7.4, "PBEsol": 8.4, "LDA": 8.0, "HSE06": 6.2}, "d33f_pm_per_V": {"r²SCAN+rVV10": -3.93, "r²SCAN": -3.51, "PBEsol": -3.85, "LDA": -4.2, "HSE06": -3.33}, "C11_C22_C33_GPa": {"r²SCAN+rVV10": [397, 403, 390], "r²SCAN": [374, 402, 395], "PBEsol": [382, 388, 376], "LDA": [419, 406, 387], "HSE06": [370, 415, 406]}, "C23_C13_C12_GPa": {"r²SCAN+rVV10": [130, 116, 154], "r²SCAN": [130, 108, 143], "PBEsol": [128, 116, 151], "LDA": [137, 133, 171], "HSE06": [132, 105, 141]}, "C44_C55_C66_GPa": {"r²SCAN+rVV10": [94, 96, 135], "r²SCAN": [92, 89, 130], "PBEsol": [87, 89, 128], "LDA": [92, 99, 138], "HSE06": [95, 88, 130]}, "Hill_bulk_and_shear_moduli_GPa": {"r²SCAN+rVV10": [221, 116], "r²SCAN": [214, 113], "PBEsol": [215, 109], "LDA": [232, 116], "HSE06": [216, 115]}, "gap_eV": {"r²SCAN+rVV10": 4.56, "r²SCAN": 4.55, "PBEsol": 4.02, "LDA": 4.05, "HSE06": 5.73}, "lattice_constants_A": {"r²SCAN+rVV10": [5.251, 5.039, 5.062], "r²SCAN": [5.267, 5.05, 5.078], "PBEsol": [5.243, 5.034, 5.056], "LDA": [5.198, 4.996, 5.013], "HSE06": [5.256, 5.045, 5.072]}, "what_explains_them_in_r²SCAN+rVV10": {"volume_per_cation_site_A3": 33.49, "density_g_per_cm3": 8.273, "by_element": {"Zr": {"coordination": 6.8, "bond_A": 2.145, "bader_charge_e": 2.69, "mean_born_charge_e": 5.32, "shift_against_O_pm_per_MV_per_cm": 0.79, "shift_against_O_pm_per_percent_of_strain": -1.17}, "Hf": {"coordination": 6.8, "bond_A": 2.134, "bader_charge_e": 2.73, "mean_born_charge_e": 5.26, "shift_against_O_pm_per_MV_per_cm": 0.73, "shift_against_O_pm_per_percent_of_strain": -1.06}, "O": {"coordination": 3.4, "bond_A": 2.138, "bader_charge_e": -1.36, "mean_born_charge_e": -2.64}}, "anions'_mean_polar_shift_A": 0.289, "effective_polar_frequency_per_cm": 310, "ions'_part_of_the_permittivity_33": {"linear": 19.0, "between fields of ±1 MV/cm": 19.0}, "with_the_ions_clamped": {"e33_C_per_m2": 0.64, "C33_GPa": 438}, "ions'_part_of_e33_C_per_m2": {"linear": -2.18, "between strains of ±0.5%": -2.18}}}, "tetragonal (P4₂/nmc)": {"mean_static_permittivity": {"r²SCAN+rVV10": 67.6, "r²SCAN": 105.2, "PBEsol": 70.0, "LDA": 48.0, "HSE06": 69.4}, "static_permittivity's_principal_values": {"r²SCAN+rVV10": [17.5, 86.8, 98.5], "r²SCAN": [17.4, 128.5, 169.7], "PBEsol": [18.7, 90.7, 100.6], "LDA": [19.1, 60.6, 64.3], "HSE06": [17.7, 93.1, 97.4]}, "mean_optical_permittivity": {"r²SCAN+rVV10": 4.94, "r²SCAN": 4.91, "PBEsol": 5.38, "LDA": 5.41, "HSE06": 4.6}, "Hill_bulk_and_shear_moduli_GPa": {"r²SCAN+rVV10": [203, 74]}, "gap_eV": {"r²SCAN+rVV10": 4.77, "r²SCAN": 4.77, "PBEsol": 4.17, "LDA": 4.13, "HSE06": 5.9}, "lattice_constants_A": {"r²SCAN+rVV10": [5.188, 5.064, 5.064], "r²SCAN": [5.213, 5.075, 5.075], "PBEsol": [5.173, 5.057, 5.057], "LDA": [5.107, 5.017, 5.017], "HSE06": [5.194, 5.066, 5.066]}, "share_of_Hf_and_Zr_with_eight_bonds_of_those_that_vacancies_allow": {"r²SCAN+rVV10": 1.0, "r²SCAN": 1.0, "PBEsol": 1.0, "LDA": 1.0, "HSE06": 1.0}, "what_explains_them_in_r²SCAN+rVV10": {"volume_per_cation_site_A3": 33.26, "density_g_per_cm3": 8.331, "by_element": {"Zr": {"coordination": 6.7, "bond_A": 2.152, "bader_charge_e": 2.7, "mean_born_charge_e": 5.4, "shift_against_O_pm_per_MV_per_cm": 2.8}, "Hf": {"coordination": 6.7, "bond_A": 2.144, "bader_charge_e": 2.74, "mean_born_charge_e": 5.32, "shift_against_O_pm_per_MV_per_cm": 4.0}, "O": {"coordination": 3.3, "bond_A": 2.148, "bader_charge_e": -1.36, "mean_born_charge_e": -2.68}}, "anions'_mean_tetragonal_shift_along_a_b_c_A": [0.26, 0.0, 0.0], "effective_polar_frequency_per_cm": 167, "ions'_part_of_the_permittivity_33": {"linear": 87.6, "between fields of ±1 MV/cm": 84.5}}}, "monoclinic (P2₁/c)": {"mean_static_permittivity": {"r²SCAN+rVV10": 18.5, "r²SCAN": 18.8, "PBEsol": 19.4, "LDA": 18.5, "HSE06": 18.1}, "static_permittivity's_principal_values": {"r²SCAN+rVV10": [15.1, 19.4, 21.1], "r²SCAN": [15.5, 19.6, 21.4], "PBEsol": [15.9, 20.1, 22.2], "LDA": [15.0, 19.2, 21.2], "HSE06": [15.2, 18.6, 20.4]}, "mean_optical_permittivity": {"r²SCAN+rVV10": 4.74, "r²SCAN": 4.7, "PBEsol": 5.13, "LDA": 5.14, "HSE06": 4.39}, "Hill_bulk_and_shear_moduli_GPa": {"r²SCAN+rVV10": [180, 99]}, "gap_eV": {"r²SCAN+rVV10": 4.2, "r²SCAN": 4.18, "PBEsol": 3.63, "LDA": 3.65, "HSE06": 5.33}, "lattice_constants_A": {"r²SCAN+rVV10": [5.274, 5.108, 5.208], "r²SCAN": [5.312, 5.133, 5.204], "PBEsol": [5.283, 5.112, 5.194], "LDA": [5.227, 5.066, 5.162], "HSE06": [5.313, 5.138, 5.186]}, "what_explains_them_in_r²SCAN+rVV10": {"angles_deg": [90.0, 90.0, 99.2], "volume_per_cation_site_A3": 34.63, "density_g_per_cm3": 8.001, "by_element": {"Zr": {"coordination": 6.7, "bond_A": 2.14, "bader_charge_e": 2.68, "mean_born_charge_e": 5.27, "shift_against_O_pm_per_MV_per_cm": 0.55}, "Hf": {"coordination": 6.7, "bond_A": 2.129, "bader_charge_e": 2.72, "mean_born_charge_e": 5.18, "shift_against_O_pm_per_MV_per_cm": 0.5}, "O": {"coordination": 3.4, "bond_A": 2.135, "bader_charge_e": -1.35, "mean_born_charge_e": -2.61}}, "effective_polar_frequency_per_cm": 348, "ions'_part_of_the_permittivity_33": {"linear": 14.5, "between fields of ±1 MV/cm": 14.5}}}}, "changes": {"from": "HfO2 with Zr on 50% of the cation sites, stress-free", "the polar phase's mean static permittivity": {"r²SCAN+rVV10": 0.0, "r²SCAN": 0.0, "PBEsol": 0.0, "LDA": 0.0, "HSE06": 0.0, "methods_agree_on_the_sign": "too close to tell"}, "the polar phase's e33, in C/m²": {"r²SCAN+rVV10": -0.01, "r²SCAN": -0.02, "PBEsol": -0.01, "LDA": -0.02, "HSE06": -0.01, "methods_agree_on_the_sign": "too close to tell"}, "the polar phase's d33 with its plane clamped, in pm/V": {"r²SCAN+rVV10": -0.04, "r²SCAN": -0.03, "PBEsol": -0.03, "LDA": -0.04, "HSE06": -0.01, "methods_agree_on_the_sign": "too close to tell"}, "the tetragonal phase's mean static permittivity": {"r²SCAN+rVV10": 7.3, "r²SCAN": 27.2, "PBEsol": 6.5, "LDA": 1.8, "HSE06": 6.4, "methods_agree_on_the_sign": "yes"}, "the monoclinic phase's mean static permittivity": {"r²SCAN+rVV10": 0.0, "r²SCAN": 0.0, "PBEsol": 0.0, "LDA": 0.0, "HSE06": 0.0, "methods_agree_on_the_sign": "too close to tell"}}, "r²SCAN+rVV10_structure_of_the_polar_phase": {"cell_A": [[10.502, 0.0, 0.0], [0.0, 10.079, 0.0], [0.0, 0.0, 10.125]], "fractional_positions": {"Zr": "0.9852 0.9914 0.0002; 0.9852 0.9914 0.5002; 0.0165 0.7587 0.7504; 0.0165 0.7587 0.2504; 0.9852 0.4914 0.0002; 0.9852 0.4914 0.5002; 0.0165 0.2587 0.7504; 0.0165 0.2587 0.2504; 0.7649 0.9914 0.7502; 0.7649 0.9914 0.2502; 0.7335 0.7587 0.0004; 0.7335 0.7587 0.5004; 0.7649 0.4914 0.7502; 0.7649 0.4914 0.2502; 0.7335 0.2587 0.0004; 0.7335 0.2587 0.5004", "Hf": "0.4831 0.9912 0.9999; 0.4831 0.9912 0.4999; 0.5152 0.7586 0.7497; 0.5152 0.7586 0.2497; 0.4831 0.4912 0.9999; 0.4831 0.4912 0.4999; 0.5152 0.2586 0.7497; 0.5152 0.2586 0.2497; 0.2669 0.9912 0.7499; 0.2669 0.9912 0.2499; 0.2347 0.7586 0.9997; 0.2347 0.7586 0.4997; 0.2669 0.4912 0.7499; 0.2669 0.4912 0.2499; 0.2347 0.2586 0.9997; 0.2347 0.2586 0.4997", "O": "0.8667 0.8555 0.8748; 0.8833 0.8555 0.6248; 0.8667 0.8555 0.3748; 0.8833 0.8555 0.1248; 0.9345 0.5889 0.8174; 0.8156 0.5889 0.5673; 0.9345 0.5889 0.3174; 0.8156 0.5889 0.0673; 0.8667 0.3555 0.8748; 0.8833 0.3555 0.6248; 0.8667 0.3555 0.3748; 0.8833 0.3555 0.1248; 0.9345 0.0889 0.8174; 0.8156 0.0889 0.5673; 0.9345 0.0889 0.3174; 0.8156 0.0889 0.0673; 0.6148 0.8948 0.8748; 0.6315 0.8946 0.6246; 0.6148 0.8948 0.3748; 0.6315 0.8946 0.1246; 0.6834 0.6620 0.8172; 0.5650 0.6595 0.5696; 0.6834 0.6620 0.3172; 0.5650 0.6595 0.0696; 0.6148 0.3948 0.8748; 0.6315 0.3946 0.6246; 0.6148 0.3948 0.3748; 0.6315 0.3946 0.1246; 0.6834 0.1620 0.8172; 0.5650 0.1595 0.5696; 0.6834 0.1620 0.3172; 0.5650 0.1595 0.0696; 0.3666 0.8551 0.8745; 0.3834 0.8551 0.6245; 0.3666 0.8551 0.3745; 0.3834 0.8551 0.1245; 0.4340 0.5895 0.8194; 0.3161 0.5896 0.5694; 0.4340 0.5895 0.3194; 0.3161 0.5896 0.0694; 0.3666 0.3551 0.8745; 0.3834 0.3551 0.6245; 0.3666 0.3551 0.3745; 0.3834 0.3551 0.1245; 0.4340 0.0895 0.8194; 0.3161 0.0896 0.5694; 0.4340 0.0895 0.3194; 0.3161 0.0896 0.0694; 0.1186 0.8946 0.8746; 0.1352 0.8948 0.6248; 0.1186 0.8946 0.3746; 0.1352 0.8948 0.1248; 0.1849 0.6595 0.8195; 0.0666 0.6620 0.5672; 0.1849 0.6595 0.3195; 0.0666 0.6620 0.0673; 0.1186 0.3946 0.8746; 0.1352 0.3948 0.6248; 0.1186 0.3946 0.3746; 0.1352 0.3948 0.1248; 0.1849 0.1595 0.8195; 0.0666 0.1621 0.5673; 0.1849 0.1595 0.3195; 0.0666 0.1620 0.0673"}}, "notes_on_the_results": {"doubts": ["The methods disagree widely on the tetragonal phase's mean static permittivity: from 48.0 to 105.2."]}, "run_times": ["one phase's search with PET-MAD, and its r²SCAN+rVV10 relaxations in our DFT code, 6 runs (96 atoms): 43 to 394 s each on 8 vCPUs (AMD EPYC, Intel Xeon).", "r²SCAN+rVV10 relaxations and responses to fields and strains, for 3 phases, in our DFT code (96 atoms): 4,616 s on 16 vCPUs (Intel Xeon 6975P-C).", "the phases relaxed again in r²SCAN, in our DFT code, with steps from PET-MAD (96 atoms): 207 s on 8 vCPUs (AMD EPYC).", "r²SCAN relaxations and responses to fields and strains, for 3 phases, in our DFT code (96 atoms): 4,197 s on 16 vCPUs (Intel Xeon Platinum 8488C).", "the phases relaxed again in PBEsol, in our DFT code, with steps from PET-MAD (96 atoms): 140 s on 8 vCPUs (AMD EPYC).", "PBEsol relaxations and responses to fields and strains, for 3 phases, in our DFT code (96 atoms): 1,284 s on 16 vCPUs (AMD EPYC).", "the phases relaxed again in LDA, in our DFT code, with steps from PET-MAD (96 atoms): 179 s on 8 vCPUs (AMD EPYC).", "LDA relaxations and responses to fields and strains, for 3 phases, in our DFT code (96 atoms): 3,115 s on 16 vCPUs (Intel Xeon Platinum 8375C).", "HSE06 relaxations and responses to fields and strains, for 3 phases, in our DFT code (96 atoms): 434 s on one H100."]}